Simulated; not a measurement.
{"formula": "HfZrAgAu", "space_group": "P4mm", "property": "optical response and colour of a metal", "method": {"name": "r²SCAN", "program": "dft", "known_error": "In our tests on 21 metals, its reflectance near 633 nm missed the measured one by 4 percentage points in the median, but by 19 to 28 in copper, TiN and AuAl₂, and in an earlier test by 38 in VN."}, "notes": ["The spectrum is that of independent particles, without local fields or spin–orbit coupling. The free electrons' damping isn't calculated, but taken as 0.1 eV. The transitions between bands are smeared by 0.1 eV, and their lifetimes, which would smooth peaks and dips, are left out.", "A reflectance is a flat surface's at normal incidence, and the colour is that of its mirror reflection in daylight. They and ε are means over polarisations. The film is free-standing and has that mean ε, and the sunlight is AM1.5G. The sphere is far smaller than the wavelength, and a value for a range is a mean over photon energy. The dip is the lowest clear local minimum from 390 to 750 nm, and its place is only rough.", "r²SCAN puts the filled d bands of Ag and Au too high, so any transitions from them begin too low, in a true metal by some tenths of an eV.", "The lowest plasmon is taken as the first energy at which ε₁ rises through zero with an ε₂ under 2, or under 5 if that zero is sharp. The strongest peak of energy loss can lie far higher. Over 8 eV ε₁ often grazes zero, so the plasmon can be many eV wide, and another zero could have counted. Its energy hasn't been tested against measurement."], "structure": {"cell": {"a": 3.481, "c": 6.474}, "sites": [["Hf", "1a", 0, 0, 0], ["Zr", "1b", 0.5, 0.5, 0.2927], ["Ag", "1a", 0, 0, 0.5352], ["Au", "1b", 0.5, 0.5, 0.7754]], "relaxed_in": "r²SCAN", "starting_structure": "a calculated one from the Alexandria database"}, "values": {"unscreened_plasma_energy_of_free_electrons_eV": 4.25, "least_unscreened_plasma_energy_over_polarisations_eV": 3.87, "polarisation_of_plasmon_and_onset": "across c", "lowest_plasmon_eV": 12.99, "interband_onset_eV": null, "reflectance_percent": {"450 nm": 60, "550 nm": 55, "633 nm": 50, "650 nm": 50}, "permittivity_at_633_nm": {"ε1": 8.8, "ε2": 21}, "dip_in_reflectance": {"wavelength_nm": 630, "reflectance_percent": 50}, "interband_ε2": {"0.5 eV": 7.4, "0.75 eV": 5.9, "1 eV": 15, "1.25 eV": 26, "1.5 eV": 25, "2 eV": 21, "3 eV": 15, "5 eV": 7.9}, "colour_CIELAB": {"L*": 79, "a*": -2, "b*": -5, "C*": 5}, "sunlight_absorbed_by_an_opaque_piece_percent": 46, "daylight_through_a_10_nm_film_percent": 17, "width_of_hyperbolic_range_eV": 0.0, "absorption_of_a_small_sphere_in_water_um2_per_um3": {"400 to 700 nm": 11, "700 to 1350 nm": 4.2}, "mean_interband_ε2_from_800_to_2500_nm": 16}, "ground_state": {"method": "r²SCAN", "program": "dft", "energy_above_hull_meV_per_atom": 0, "magnetic_order": "none"}, "notes_on_the_results": {"notes": ["The free electrons' plasma energy is 4.25 eV (4.4 across c and 3.9 along c). The plasmon is given for light polarised across c, where the crystal conducts best. That polarisation's ε₁ first rises through zero at 0.79 eV, but with an ε₂ of 12 that is too damped to count as a plasmon. The lowest zero that is sharp, or has little loss, is the plasmon at 12.99 eV.", "Up to 8 eV, the mean ε₂ of the transitions between bands has local peaks of 26 at 1.4 eV and 27 at 2.3 eV. For light polarised across c, the ε₂ of the transitions between bands is already over 1 at 0.3 eV, the lowest energy that is looked at, so no onset is given. A clear window, in which it stays under 1 just above the plasmon, is looked for only where the plasmon lies under 5 eV.", "At 633 nm, depending on the polarisation, it reflects 51% across c and 48% along c, a contrast of 3 points.", "Between 0.5 and 5 eV, a small sphere of it in water absorbs with its most prominent peak at 0.73 eV, where its cross-section for each volume is 7.2 μm² per μm³ and ε is −0.22 + 6.8i for the polarisation that absorbs most. By 5 eV that cross-section has risen further, to 53. The sphere's plasmon needs ε₁ near −3.5 and a small ε₂.", "From 3.70 eV to 4.78 eV, ε₁ is negative for one polarisation and positive for another, and that is the widest of several such stretches. But to count as hyperbolic it has to be larger in size than ε₂ in both, and no such range is 0.05 eV wide. Within that stretch it comes nearest at 4.38 eV, where ε is −1.6 + 7.6i across c and 2.1 + 10i along c."]}, "run_times": {"this_property": ["r²SCAN single point with independent-particle optics (4 atoms, 810 k-points, 34 empty bands, k·p interpolation between the k-points): 13 min on 4 vCPUs (AMD EPYC)."]}}